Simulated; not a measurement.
{"formula": "LiNiPaSe3", "space_group": "P2_1/m", "property": "band gap", "method": {"name": "HSE06, without phonons or spin–orbit coupling, but for the values that name the coupling", "program": "dft", "known_error": "In our three tests on gaps that end in an empty f level, HSE06 without spin–orbit coupling lay 0 to 1.1 eV above the measured optical gap."}, "notes": ["The change that spin–orbit coupling makes to the gap is from HSE06 made self-consistent with it.", "Coordinates of k are in the reciprocal axes of the conventional cell.", "The remaining notes are on the crystal's structure and ground state.", "Few compounds of Pa have been made, so a missing competing phase is likelier than usual."], "values": {"band_gap_eV": 0.83, "gap_type": "indirect", "valence_top_at": "Γ", "conduction_bottom_at": "zone-boundary point k = (0, 0, 0.5)", "least_direct_gap_eV": 0.87, "least_direct_gap_at": "zone-boundary point k = (0, 0, 0.5)", "band_gap_with_spin_orbit_eV": 0.81, "least_direct_gap_with_spin_orbit_eV": 0.85}, "structure": {"cell": {"a": 7.532, "b": 3.835, "c": 8.784, "beta": 97.88}, "sites": [["Li", "2e", 0.1479, 0.25, 0.1494], ["Ni", "2e", 0.5718, 0.25, 0.5779], ["Pa", "2e", 0.6719, 0.25, 0.2751], ["Se", "2e", 0.1017, 0.25, 0.841], ["Se", "2e", 0.2483, 0.25, 0.4745], ["Se", "2e", 0.5858, 0.25, 0.8495]], "relaxed_in": "r²SCAN", "starting_structure": "a calculated one from the Alexandria database"}, "ground_state": {"method": "r²SCAN", "program": "dft", "energy_above_hull_meV_per_atom": 28, "band_gap_eV": 0.39, "band_gap_with_spin_orbit_eV": 0.27, "magnetic_order": "none"}, "notes_on_the_results": {"notes": ["The coupling changes the ground state's gap by at most a third, and on average narrows its direct gaps by under a third of the least one, so the bands are taken not to be inverted by it."]}, "run_times": {"this_property": ["HSE06 single point with band energies, 3 runs (12 atoms): from 2.3 min (18 k-points, bands at 9 k-points) to 4.4 min (72 k-points, bands at 7 k-points) on 16 vCPUs (AMD EPYC), summing to 9.4 min.", "HSE06 single point, 3 runs (12 atoms): from 88 s (36 k-points) to 2.9 min (72 k-points) on 16 vCPUs (Intel Xeon), summing to 6.0 min.", "HSE06+SOC single point with band energies, 2 runs (12 atoms, 36 k-points): 8.6 min (bands at 1 k-point) and 12 min (bands at 5 k-points) on 32 vCPUs.", "Together these used 15 vCPU-hours."]}}